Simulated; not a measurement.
{"formula": "Ca2In3Ga", "space_group": "Pmm2", "property": "plasma frequency and Fermi velocity", "method": {"name": "r²SCAN", "program": "The DFT code and BoltzTraP2 26.3.1", "known_error": "In our tests on 28 metals, its plasma frequencies missed the measured ones by 13% in the median and were mostly too high, most of all in the magnets Fe and FeSn, at 1.7 and 2.6 times the measured."}, "notes": ["BoltzTraP2 interpolated the bands from 567 irreducible k-points. The sums over the Fermi surface are at 300 K, without spin–orbit coupling. The plasma frequency is Drude's, unscreened. All electrons are taken to have one mean free path λ, which isn't calculated. Correlations that make electrons heavier are left out."], "values": {"plasma_frequency_eV": 5.6, "rms_fermi_velocity_1e5_m_per_s": 8.52, "resistivity_times_mean_free_path_1e-16_ohm_m2": 13.9, "lowest_plasma_frequency_eV": 4.75, "highest_plasma_frequency_eV": 6.81, "resistivity_times_mean_free_path_along_best_axis_1e-16_ohm_m2": 9.81, "resistivity_times_mean_free_path_along_worst_axis_1e-16_ohm_m2": 18.9}, "structure": {"cell": {"a": 3.909, "b": 4.789, "c": 8.298}, "sites": [["Ca", "1a", 0, 0, 0], ["Ca", "1b", 0, 0.5, 0.4836], ["In", "1c", 0.5, 0, 0.3176], ["In", "1c", 0.5, 0, 0.6595], ["In", "1d", 0.5, 0.5, 0.8367], ["Ga", "1d", 0.5, 0.5, 0.1607]], "relaxed_in": "r²SCAN", "starting_structure": "a calculated one from the Alexandria database"}, "ground_state": {"method": "r²SCAN", "program": "dft", "energy_above_hull_meV_per_atom": 108, "magnetic_order": "none"}, "notes_on_the_results": {"notes": ["The plasma frequency is 6.81 eV along a, 5.03 along b and 4.75 along c, with a root mean square of 5.60. On their own k-mesh, these sums have 0.43 states per eV and atom at the Fermi level.", "The resistivity times λ is 9.81 × 10⁻¹⁶ Ω m² along a, 16.5 along b and 18.9 along c, with a harmonic mean of 13.9."]}, "run_times": {"this_property": ["r²SCAN single point with band energies (6 atoms, 280 k-points, bands at 92 k-points): 35 s on 4 vCPUs (Intel Xeon).", "r²SCAN single point with band energies, 4 runs (6 atoms, 280 k-points): from 10 s (bands at 234 k-points) to 14 s (bands at 567 k-points) on 16 vCPUs (Intel Xeon), summing to 46 s.", "BoltzTraP2, band interpolation and Boltzmann transport, 3 runs (6 atoms, 4 bands): from 10 s (234 irreducible k-points) to 14 s (567 irreducible k-points) on 4 vCPUs (AMD EPYC), summing to 36 s.", "Together these used 17 vCPU-minutes."]}}